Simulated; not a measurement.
{"formula": "CsLiPuBr6", "space_group": "P-31c", "property": "magnetic ordering temperature, exchange couplings and magnons", "method": {"name": "r²SCAN+U (U = 1 eV on Pu) fit to collinear orders' energies, with a classical Monte Carlo", "program": "The DFT code and UppASD 6.0.2", "known_error": "Our tests had too few crystals with such spins to give its error."}, "notes": ["These values belong to the calculated collinear order, which may well not be the real one, and another order would have others.", "The couplings are from the energies of collinear orders, with the relaxed crystal held. 9 runs were made, in cells of up to 36 atoms. The k-meshes have 8 to 32 points.", "The Curie–Weiss temperature is much rougher than an ordering temperature, and can have the wrong sign where couplings compete.", "With the same couplings, quantum spins S would have mean-field and Curie–Weiss temperatures (S + 1)/S times as large as these classical ones.", "With a U the couplings and magnons may still be too strong. Classical spins order too low, which can hide that in the temperature.", "The remaining notes are on the crystal's structure and ground state.", "r²SCAN+U can choose the wrong magnetic order, or give one to a crystal that really has none."], "caution": "Some of these results are doubtful; see the notes after them.", "values": {"curie_temperature_K": null}, "structure": {"cell": {"a": 7.049, "c": 16.799}, "sites": [["Cs", "2b", 0, 0, 0], ["Li", "2c", "1/3", "2/3", 0.25], ["Pu", "2d", "2/3", "1/3", 0.25], ["Br", "12i", 0.0012, 0.3655, 0.6531]], "relaxed_in": "r²SCAN+U (U = 1 eV on Pu)", "starting_structure": "a calculated one from the Alexandria database"}, "ground_state": {"method": "r²SCAN+U", "program": "dft", "energy_above_hull_meV_per_atom": 33, "magnetic_order": "ferromagnetic", "kind_of_order_is_decided_in_this_method": false}, "notes_on_the_results": {"notes": ["Because of the f moments of Pu, none of the figures below is given as a value.", "They are fitted to E = −Σ J e·e over pairs of unit vectors, so a positive J favours parallel spins. There are 2 couplings, out to 9.3 Å, which take in those of longer bonds. The fit misses the energies by 0.01 meV per spin, where those energies span 0.15 meV per spin. The spins are Pu 4.0 μB, by the orders' net moments. Spin–orbit coupling is left out, and the functional describes the f moments of Pu badly, so what follows may be far from the truth.", "The chief couplings in meV, each with the first atom's number of such neighbours: Pu–Pu +0.03 (6 at 7.05 Å), 0.00 (6 at 9.33 Å).", "All of one atom's couplings add up to: Pu +0.22 meV.", "In the model this order is stable against every small turn, so no spiral, canting or other order lies lower.", "In a classical Monte Carlo (UppASD) it orders at 0.59 K, against 0.85 K in mean field. The Curie–Weiss temperature is +0.85 K for these classical spins.", "Magnons, by UppASD's linear spin-wave theory without anisotropy: their band is 0.16 meV wide, and the stiffness D of ħω = Dq² is 0.84 meV Å², the geometric mean of three principal values that run from 0.36 to 1.3. That is an exchange stiffness A of 0.00 pJ/m.", "The remaining notes are on the crystal's structure and ground state.", "The ground state's moments on plutonium are the spins alone, without the orbital moments that spin–orbit coupling brings. The real moments on plutonium, and their order, may be quite different, or they may vanish.", "The magnetic order is undecided, since the lowest states are too close to rank with confidence. The spins lie 7.0 Å or more apart and hardly couple, so they would be paramagnetic at all but the lowest temperatures."]}, "run_times": {"this_property": ["r²SCAN+U single point, 2 runs (18 atoms, 32 k-points, spin-polarised): 1.9 to 4.0 min each on 4 vCPUs (Intel Xeon).", "r²SCAN+U single point, 7 runs (36 atoms, spin-polarised): from 25 s (16 k-points) to 99 s (12 k-points) on 16 vCPUs, summing to 7.2 min.", "UppASD, classical Heisenberg Monte Carlo temperature scan with the model's ground state and spin waves (2 spins and 12 couplings per cell, supercells of some thousands of spins): 19 s on 16 vCPUs (Intel Xeon).", "Together these used 2.4 vCPU-hours."]}}